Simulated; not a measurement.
{"formula": "FeCo7", "space_group": "Fm-3m", "property": "vacancy", "of": {"defect": "Fe vacancy", "charge": 0}, "method": {"name": "r²SCAN supercell, relaxed in a fixed cell", "program": "dft", "known_error": "In 25 pure metals the vacancy's energy was 0.3 eV from the measured one on average and up to 1.1 eV off; no alloy or metallic compound was checked, and of magnetic compounds only two oxides, whose O vacancies were 0.3 and 0.9 eV too high."}, "notes": ["It is in a ferromagnetic supercell of 64 atoms that repeats every 10.0 Å.", "In the compound the chemical potential of Fe is at most its element's, and wherever it is lower, the vacancy costs less by as much.", "The remaining notes are on the crystal's structure and ground state.", "r²SCAN puts the magnetic metals Cr, Fe and Co too low in energy beside many of their compounds, so one that has been made can seem unstable, most of all where that element is among its competing phases.", "r²SCAN can give a metal moments that are too large, or that the real one lacks, and can choose the wrong order."], "structure": {"cell": {"a": 7.051}, "sites": [["Fe", "4a", 0, 0, 0], ["Co", "4b", 0.5, 0.5, 0.5], ["Co", "24d", 0, 0.25, 0.25]], "relaxed_in": "r²SCAN", "starting_structure": "a calculated one from the Alexandria database"}, "values": {"formation_energy_with_its_atom_put_in_its_element_eV": 2.07, "the_same_with_no_atom_moved_eV": 2.21, "element_as": "ferromagnetic bcc Fe (space group Im-3m)", "change_of_net_moment_muB": -2.1}, "ground_state": {"method": "r²SCAN", "program": "dft", "energy_above_hull_meV_per_atom": 43, "magnetic_order": "ferromagnetic"}, "notes_on_the_results": {"notes": ["Relaxing moves the nearest atoms: 12 Co by 0.05 Å inwards.", "A learned potential (PET-OMat) gave DFT its first guess, and found no other low minimum by pushing the atoms around this vacancy."]}, "run_times": {"this_property": ["The learned potential PET-OMat, relaxations of a supercell with a vacancy (63 atoms, 1 defect position): 35 s on 16 vCPUs (AMD EPYC).", "r²SCAN relaxation in a fixed cell, 2 runs (3×3×3 k-mesh, spin-polarised, 4 steps): 1.9 min (64 atoms) and 2.6 min (63 atoms) on 4 vCPUs (Intel Xeon).", "r²SCAN single point, 4 runs (spin-polarised): from 5 s (8 atoms, 6×6×6 k-mesh) to 4.8 min (63 atoms, 6×6×6 k-mesh) on 4 vCPUs, summing to 7.2 min.", "Together these used 56 vCPU-minutes.", "Its runs, timed or not, include those on the perfect crystal, but not any shared ones behind its element's energy."]}}